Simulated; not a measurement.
{"formula": "In2S3", "space_group": "I4_1/amd", "property": "vacancy", "of": {"defect": "In vacancy", "site": ["In", "8e", 0, 0.25, 0.2045], "charge": 0}, "method": {"name": "r²SCAN supercell, relaxed in a fixed cell", "program": "dft", "known_error": "In 25 pure metals the vacancy's energy was 0.3 eV from the measured one on average and up to 1.1 eV off, and five vacancies other than O's in compounds with a gap were 0.2 to 1.1 eV too low; no alloy or metallic compound was checked, and of magnetic compounds only two oxides, whose O vacancies were 0.3 and 0.9 eV too high."}, "notes": ["It is in a supercell of 80 atoms that repeats every 10.9 Å.", "In the compound the chemical potential of In is at most its element's, and wherever it is lower, the vacancy costs less by as much.", "Only the neutral defect was calculated, though in a crystal with a gap a charged one may cost less.", "An element's sites are numbered in the order in which the structure lists them.", "The remaining notes are on the crystal's structure and ground state.", "The gap in r²SCAN is typically 20 to 30% too narrow, by our tests."], "values": {"formation_energy_with_its_atom_put_in_its_element_eV": 4.17, "the_same_with_no_atom_moved_eV": 5.92, "element_as": "tetragonal In (space group I4/mmm)", "change_of_net_moment_muB": 1.0}, "structure": {"origin_choice": 2, "cell": {"a": 7.678, "c": 32.653}, "sites": [["In", "8c", 0, 0, 0], ["In", "8e", 0, 0.25, 0.2045], ["In", "16h", 0, 0.018, 0.6679], ["S", "16h", 0, 0.0066, 0.7493], ["S", "16h", 0, 0.0118, 0.0778], ["S", "16h", 0, 0.0217, 0.4129]], "relaxed_in": "r²SCAN", "starting_structure": "a measured one from the Crystallography Open Database"}, "ground_state": {"method": "r²SCAN", "program": "dft", "energy_above_hull_meV_per_atom": 0, "magnetic_order": "none"}, "notes_on_the_results": {"notes": ["Of the sites that DFT relaxed, the cheapest is In2.", "Relaxing moves the nearest atoms: 4 S by between 0.64 Å inwards and 0.01 Å outwards. The only distance that shortens by 0.4 Å or more, to under 3.6 Å, is S–S, from 3.94 to 1.97 Å.", "The crystal's gap in r²SCAN is 1.40 eV, and the vacancy leaves 1.0 empty states in it, about 0.8 eV above the valence band.", "A learned potential (PET-OMat) gave DFT its first guesses. It also pushed the atoms around this vacancy to look for other minima, and the lowest that it reached in that way led DFT to the form that counts. Such a search can miss a still lower one. Seven further starting structures for DFT, on two of the sites, had a new bond between two of the vacancy's anions. Those gave no clearly lower form. Also relaxed: In3 from its first guess, 0.13 eV higher (its largest move is S's 0.85 Å and its shortest new contact is S–S at 2.06 Å); In2 from a starting structure with bonded anions, 0.31 eV higher (its largest move is S's 1.14 Å and its shortest new contact is S–S at 1.97 Å); In2 from a starting structure with bonded anions, 0.48 eV higher (its largest move is S's 1.10 Å and its shortest new contact is S–S at 1.97 Å); In3 from a starting structure with bonded anions, 0.74 eV higher; In2 from its first guess, 1.00 eV higher; In3 from a starting structure with bonded anions, 2.28 eV higher. A further site was relaxed only with that potential, which can't rule out In1."]}, "run_times": {"this_property": ["The learned potential PET-OMat, relaxations of a supercell with a vacancy (79 atoms, 3 defect positions): 52 s on 16 vCPUs (Intel Xeon).", "r²SCAN relaxation in a fixed cell, 23 runs (6 k-points): from 44 s (79 atoms, 5 steps) to 3.5 min (79 atoms, spin-polarised, 10 steps) on 16 vCPUs (AMD EPYC), summing to 43 min.", "r²SCAN single point, 27 runs: from 15 s (40 atoms, 30 k-points) to 14 min (79 atoms, 15 k-points, spin-polarised) on 16 vCPUs (AMD EPYC), summing to 44 min.", "r²SCAN single point (40 atoms, 12 k-points): 21 s on 4 vCPUs (AMD EPYC).", "Together these used 24 vCPU-hours.", "Its runs, timed or not, include those on the perfect crystal, but not any shared ones behind its element's energy."]}}